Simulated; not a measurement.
{"series": "A film of a wurtzite-type crystal (0001), 10 cation planes thick, at the polar bulk's lattice, between Ti-ended TiN(111) electrodes", "what_changes": "the film", "about": "These values are gathered from the members' own records, and the series may have further members that aren't given here. A pair of members is compared in the methods that have both. The methods disagree on it if two put it in opposite orders, each by more than any stated margin, and it's otherwise too close to tell if one is within that margin. Signs are counted likewise. A percentage is null where the mean size is within the margin. Agreement between methods doesn't show that they're right.", "quantities": [{"quantity": "the electron barrier at the top electrode, with the polarisation pointing towards it, with HSE06's band edges, in eV", "methods_and_checks": ["Each is a shorted, periodic stack at 0 K, relaxed in r²SCAN+rVV10 in VASP from one domain, with interfaces that the learned potential PET-MAD proposed. The other methods are single points on that structure. The electrodes are strained onto the film, by amounts and in cells that can differ between members. An alloy is one ordered arrangement. A stack with an electrode of pure Fe, Co or Ni has collinear spin, and any other has no spin, even if it's magnetic. A barrier is the distance from the Fermi level to the film's band edge, extrapolated to its outermost cations along the straight line of the electrostatic potential at its middle's atoms, whose slope is the field. In a polar (001) fluorite that line is fitted with a tail from each face, which falls to 31% a plane, so its field is the one that the middle would have without the faces' distortions. The values with HSE06's edges are r²SCAN+rVV10's, moved by HSE06's shift of the edge in the film's bulk, so for one bulk their changes are r²SCAN+rVV10's own. These ideal interfaces miss our marks against measured ones, which are rough, oxidised and full of defects. Our 52 barriers with HSE06's edges are a mean of 0.6 eV (28%) off, counting three that we couldn't calculate as wholly wrong, and their changes between electrodes 0.47 eV (94%), with 71% of signs right. In GaN the Fermi level always came out too near the valence band, by up to 1.2 eV. In our own tests, HSE06 in the whole stack differed from its edges alone by a mean of 0.15 eV, and by up to 0.7 (25%). An electrode twice as thick moved two stacks' barriers by up to 0.07 eV (3%), and Quantum ESPRESSO matched VASP's PBEsol barriers to a mean of 0.01 eV (under 1%). Faces of nearly the same energy can have very different barriers, and the search can miss a lower one. Between HfO₂, Hf₀.₅Zr₀.₅O₂ and ZrO₂ on one electrode, beyond the usual shift between those films, 30% of the barriers differed by over 0.25 eV (14% of their mean), and the worst by 2.5 eV, which can reverse the change on switching. So such a difference may come from the face that was found, and not from the film or electrode."], "members": [{"member": "AlN", "note": "Its cell has 8 Å², with an electrode strained by up to 4%. The film is reconstructed at the face that the polarisation points towards, which can move a barrier by several tenths of an eV. It has doubts on spin.", "HSE06's edges on r²SCAN+rVV10's line-up": 2.61}, {"member": "Al₀.₆₇Sc₀.₃₃N", "note": "Its cell has 28 Å², with an electrode strained by up to 6%.", "HSE06's edges on r²SCAN+rVV10's line-up": 2.13}]}, {"quantity": "the electron barrier at the top electrode, with the polarisation pointing towards it, in eV", "methods_and_checks": ["Each is a shorted, periodic stack at 0 K, relaxed in r²SCAN+rVV10 in VASP from one domain, with interfaces that the learned potential PET-MAD proposed. The other methods are single points on that structure. The electrodes are strained onto the film, by amounts and in cells that can differ between members. An alloy is one ordered arrangement. A stack with an electrode of pure Fe, Co or Ni has collinear spin, and any other has no spin, even if it's magnetic. A barrier is the distance from the Fermi level to the film's band edge, extrapolated to its outermost cations along the straight line of the electrostatic potential at its middle's atoms, whose slope is the field. In a polar (001) fluorite that line is fitted with a tail from each face, which falls to 31% a plane, so its field is the one that the middle would have without the faces' distortions. These ideal interfaces miss our marks against measured ones, which are rough, oxidised and full of defects. Our 52 barriers with HSE06's edges are a mean of 0.6 eV (28%) off, counting three that we couldn't calculate as wholly wrong, and their changes between electrodes 0.47 eV (94%), with 71% of signs right. In GaN the Fermi level always came out too near the valence band, by up to 1.2 eV. In our own tests, HSE06 in the whole stack differed from its edges alone by a mean of 0.15 eV, and by up to 0.7 (25%). An electrode twice as thick moved two stacks' barriers by up to 0.07 eV (3%), and Quantum ESPRESSO matched VASP's PBEsol barriers to a mean of 0.01 eV (under 1%). Faces of nearly the same energy can have very different barriers, and the search can miss a lower one. Between HfO₂, Hf₀.₅Zr₀.₅O₂ and ZrO₂ on one electrode, beyond the usual shift between those films, 30% of the barriers differed by over 0.25 eV (14% of their mean), and the worst by 2.5 eV, which can reverse the change on switching. So such a difference may come from the face that was found, and not from the film or electrode."], "members": [{"member": "AlN", "note": "Its cell has 8 Å², with an electrode strained by up to 4%. The film is reconstructed at the face that the polarisation points towards, which can move a barrier by several tenths of an eV. It has doubts on spin.", "r²SCAN+rVV10": 2.52, "PBEsol": 2.12, "LDA": 2.21, "RPBE": 2.2, "TASK": 3.29}, {"member": "Al₀.₆₇Sc₀.₃₃N", "note": "Its cell has 28 Å², with an electrode strained by up to 6%.", "r²SCAN+rVV10": 1.79, "PBEsol": 1.5, "LDA": 1.45, "RPBE": 1.62, "TASK": 2.13}], "agreement": {"margin": 0.05, "all methods": {"on_each_member's_sign": {"agree": 2, "disagree": 0}, "on_each_pair's_order": {"agree": 1, "disagree": 0}}, "PBEsol against r²SCAN+rVV10": {"on_each_member's_sign": {"agree": 2, "disagree": 0}, "on_each_pair's_order": {"agree": 1, "disagree": 0}, "mean_difference": -0.345, "mean_absolute_difference_as_percent_of_the_mean_size": 16.0, "mean_absolute_difference_in_changes_between_members_as_percent_of_their_mean_size": 15.1}, "LDA against r²SCAN+rVV10": {"on_each_member's_sign": {"agree": 2, "disagree": 0}, "on_each_pair's_order": {"agree": 1, "disagree": 0}, "mean_difference": -0.325, "mean_absolute_difference_as_percent_of_the_mean_size": 15.1, "mean_absolute_difference_in_changes_between_members_as_percent_of_their_mean_size": 4.1}, "RPBE against r²SCAN+rVV10": {"on_each_member's_sign": {"agree": 2, "disagree": 0}, "on_each_pair's_order": {"agree": 1, "disagree": 0}, "mean_difference": -0.245, "mean_absolute_difference_as_percent_of_the_mean_size": 11.4, "mean_absolute_difference_in_changes_between_members_as_percent_of_their_mean_size": 20.5}, "TASK against r²SCAN+rVV10": {"on_each_member's_sign": {"agree": 2, "disagree": 0}, "on_each_pair's_order": {"agree": 1, "disagree": 0}, "mean_difference": 0.555, "mean_absolute_difference_as_percent_of_the_mean_size": 25.8, "mean_absolute_difference_in_changes_between_members_as_percent_of_their_mean_size": 58.9}}}, {"quantity": "the electron barrier at the top electrode, with the polarisation pointing away from it, with HSE06's band edges, in eV", "methods_and_checks": ["Each is a shorted, periodic stack at 0 K, relaxed in r²SCAN+rVV10 in VASP from one domain, with interfaces that the learned potential PET-MAD proposed. The other methods are single points on that structure. The electrodes are strained onto the film, by amounts and in cells that can differ between members. An alloy is one ordered arrangement. A stack with an electrode of pure Fe, Co or Ni has collinear spin, and any other has no spin, even if it's magnetic. A barrier is the distance from the Fermi level to the film's band edge, extrapolated to its outermost cations along the straight line of the electrostatic potential at its middle's atoms, whose slope is the field. In a polar (001) fluorite that line is fitted with a tail from each face, which falls to 31% a plane, so its field is the one that the middle would have without the faces' distortions. The values with HSE06's edges are r²SCAN+rVV10's, moved by HSE06's shift of the edge in the film's bulk, so for one bulk their changes are r²SCAN+rVV10's own. These ideal interfaces miss our marks against measured ones, which are rough, oxidised and full of defects. Our 52 barriers with HSE06's edges are a mean of 0.6 eV (28%) off, counting three that we couldn't calculate as wholly wrong, and their changes between electrodes 0.47 eV (94%), with 71% of signs right. In GaN the Fermi level always came out too near the valence band, by up to 1.2 eV. In our own tests, HSE06 in the whole stack differed from its edges alone by a mean of 0.15 eV, and by up to 0.7 (25%). An electrode twice as thick moved two stacks' barriers by up to 0.07 eV (3%), and Quantum ESPRESSO matched VASP's PBEsol barriers to a mean of 0.01 eV (under 1%). Faces of nearly the same energy can have very different barriers, and the search can miss a lower one. Between HfO₂, Hf₀.₅Zr₀.₅O₂ and ZrO₂ on one electrode, beyond the usual shift between those films, 30% of the barriers differed by over 0.25 eV (14% of their mean), and the worst by 2.5 eV, which can reverse the change on switching. So such a difference may come from the face that was found, and not from the film or electrode."], "members": [{"member": "AlN", "note": "Its cell has 8 Å², with an electrode strained by up to 4%. The film is reconstructed at the face that the polarisation points towards, which can move a barrier by several tenths of an eV. It has doubts on spin.", "HSE06's edges on r²SCAN+rVV10's line-up": 2.2}, {"member": "Al₀.₆₇Sc₀.₃₃N", "note": "Its cell has 28 Å², with an electrode strained by up to 6%.", "HSE06's edges on r²SCAN+rVV10's line-up": 1.04}]}, {"quantity": "the electron barrier at the top electrode, with the polarisation pointing away from it, in eV", "methods_and_checks": ["Each is a shorted, periodic stack at 0 K, relaxed in r²SCAN+rVV10 in VASP from one domain, with interfaces that the learned potential PET-MAD proposed. The other methods are single points on that structure. The electrodes are strained onto the film, by amounts and in cells that can differ between members. An alloy is one ordered arrangement. A stack with an electrode of pure Fe, Co or Ni has collinear spin, and any other has no spin, even if it's magnetic. A barrier is the distance from the Fermi level to the film's band edge, extrapolated to its outermost cations along the straight line of the electrostatic potential at its middle's atoms, whose slope is the field. In a polar (001) fluorite that line is fitted with a tail from each face, which falls to 31% a plane, so its field is the one that the middle would have without the faces' distortions. These ideal interfaces miss our marks against measured ones, which are rough, oxidised and full of defects. Our 52 barriers with HSE06's edges are a mean of 0.6 eV (28%) off, counting three that we couldn't calculate as wholly wrong, and their changes between electrodes 0.47 eV (94%), with 71% of signs right. In GaN the Fermi level always came out too near the valence band, by up to 1.2 eV. In our own tests, HSE06 in the whole stack differed from its edges alone by a mean of 0.15 eV, and by up to 0.7 (25%). An electrode twice as thick moved two stacks' barriers by up to 0.07 eV (3%), and Quantum ESPRESSO matched VASP's PBEsol barriers to a mean of 0.01 eV (under 1%). Faces of nearly the same energy can have very different barriers, and the search can miss a lower one. Between HfO₂, Hf₀.₅Zr₀.₅O₂ and ZrO₂ on one electrode, beyond the usual shift between those films, 30% of the barriers differed by over 0.25 eV (14% of their mean), and the worst by 2.5 eV, which can reverse the change on switching. So such a difference may come from the face that was found, and not from the film or electrode."], "members": [{"member": "AlN", "note": "Its cell has 8 Å², with an electrode strained by up to 4%. The film is reconstructed at the face that the polarisation points towards, which can move a barrier by several tenths of an eV. It has doubts on spin.", "r²SCAN+rVV10": 2.11, "PBEsol": 1.81, "LDA": 1.92, "RPBE": 1.83, "TASK": 2.71}, {"member": "Al₀.₆₇Sc₀.₃₃N", "note": "Its cell has 28 Å², with an electrode strained by up to 6%.", "r²SCAN+rVV10": 0.7, "PBEsol": 0.53, "LDA": 0.5, "RPBE": 0.61, "TASK": 0.95}], "agreement": {"margin": 0.05, "all methods": {"on_each_member's_sign": {"agree": 2, "disagree": 0}, "on_each_pair's_order": {"agree": 1, "disagree": 0}}, "PBEsol against r²SCAN+rVV10": {"on_each_member's_sign": {"agree": 2, "disagree": 0}, "on_each_pair's_order": {"agree": 1, "disagree": 0}, "mean_difference": -0.235, "mean_absolute_difference_as_percent_of_the_mean_size": 16.7, "mean_absolute_difference_in_changes_between_members_as_percent_of_their_mean_size": 9.2}, "LDA against r²SCAN+rVV10": {"on_each_member's_sign": {"agree": 2, "disagree": 0}, "on_each_pair's_order": {"agree": 1, "disagree": 0}, "mean_difference": -0.195, "mean_absolute_difference_as_percent_of_the_mean_size": 13.9, "mean_absolute_difference_in_changes_between_members_as_percent_of_their_mean_size": 0.7}, "RPBE against r²SCAN+rVV10": {"on_each_member's_sign": {"agree": 2, "disagree": 0}, "on_each_pair's_order": {"agree": 1, "disagree": 0}, "mean_difference": -0.185, "mean_absolute_difference_as_percent_of_the_mean_size": 13.2, "mean_absolute_difference_in_changes_between_members_as_percent_of_their_mean_size": 13.5}, "TASK against r²SCAN+rVV10": {"on_each_member's_sign": {"agree": 2, "disagree": 0}, "on_each_pair's_order": {"agree": 1, "disagree": 0}, "mean_difference": 0.425, "mean_absolute_difference_as_percent_of_the_mean_size": 30.2, "mean_absolute_difference_in_changes_between_members_as_percent_of_their_mean_size": 24.8}}}, {"quantity": "the upward polarisation in the film's middle, as a share of the bulk's at the same strain, after relaxing from the upward state", "methods_and_checks": ["Each is a shorted, periodic stack at 0 K, relaxed in r²SCAN+rVV10 in VASP from one domain, with interfaces that the learned potential PET-MAD proposed. The other methods are single points on that structure. The electrodes are strained onto the film, by amounts and in cells that can differ between members. An alloy is one ordered arrangement. A stack with an electrode of pure Fe, Co or Ni has collinear spin, and any other has no spin, even if it's magnetic. The barriers' changes on switching also miss our mark. Eight are a mean of 0.7 eV (130%) from measured ones, which is worse than guessing no change. SrRuO₃'s screening length on BaTiO₃ is 2.1 and 3.4 times two measured ones. An electrode twice as thick moved two stacks' changes by 0.05 eV (14 and 10%). Faces of nearly the same energy can have very different barriers, and the search can miss a lower one. Between HfO₂, Hf₀.₅Zr₀.₅O₂ and ZrO₂ on one electrode, beyond the usual shift between those films, 30% of the barriers differed by over 0.25 eV (14% of their mean), and the worst by 2.5 eV, which can reverse the change on switching. So such a difference may come from the face that was found, and not from the film or electrode."], "members": [{"member": "AlN", "note": "Its cell has 8 Å², with an electrode strained by up to 4%. The film is reconstructed at the face that the polarisation points towards, which can move a barrier by several tenths of an eV. It has doubts on spin.", "r²SCAN+rVV10": 1.01}, {"member": "Al₀.₆₇Sc₀.₃₃N", "note": "Its cell has 28 Å², with an electrode strained by up to 6%.", "r²SCAN+rVV10": 1.05}]}, {"quantity": "the top electrode's electron barrier with the polarisation pointing away from it, less that with it pointing towards it, in eV", "methods_and_checks": ["Each is a shorted, periodic stack at 0 K, relaxed in r²SCAN+rVV10 in VASP from one domain, with interfaces that the learned potential PET-MAD proposed. The other methods are single points on that structure. The electrodes are strained onto the film, by amounts and in cells that can differ between members. An alloy is one ordered arrangement. A stack with an electrode of pure Fe, Co or Ni has collinear spin, and any other has no spin, even if it's magnetic. A barrier is the distance from the Fermi level to the film's band edge, extrapolated to its outermost cations along the straight line of the electrostatic potential at its middle's atoms, whose slope is the field. In a polar (001) fluorite that line is fitted with a tail from each face, which falls to 31% a plane, so its field is the one that the middle would have without the faces' distortions. A cubic electrode on a perovskite starts from one registry in both polarities, and otherwise each polarity has its own lowest interfaces. A change in their bonding can outweigh the imperfect screening, and reverse the sign. The barriers' changes on switching also miss our mark. Eight are a mean of 0.7 eV (130%) from measured ones, which is worse than guessing no change. SrRuO₃'s screening length on BaTiO₃ is 2.1 and 3.4 times two measured ones. An electrode twice as thick moved two stacks' changes by 0.05 eV (14 and 10%). Faces of nearly the same energy can have very different barriers, and the search can miss a lower one. Between HfO₂, Hf₀.₅Zr₀.₅O₂ and ZrO₂ on one electrode, beyond the usual shift between those films, 30% of the barriers differed by over 0.25 eV (14% of their mean), and the worst by 2.5 eV, which can reverse the change on switching. So such a difference may come from the face that was found, and not from the film or electrode."], "members": [{"member": "AlN", "note": "Its cell has 8 Å², with an electrode strained by up to 4%. The film is reconstructed at the face that the polarisation points towards, which can move a barrier by several tenths of an eV. It has doubts on spin.", "r²SCAN+rVV10": -0.41, "PBEsol": -0.31, "LDA": -0.29, "RPBE": -0.37, "TASK": -0.57}, {"member": "Al₀.₆₇Sc₀.₃₃N", "note": "Its cell has 28 Å², with an electrode strained by up to 6%.", "r²SCAN+rVV10": -1.09, "PBEsol": -0.97, "LDA": -0.95, "RPBE": -1.01, "TASK": -1.18}], "agreement": {"margin": 0.05, "all methods": {"on_each_member's_sign": {"agree": 2, "disagree": 0}, "on_each_pair's_order": {"agree": 1, "disagree": 0}}, "PBEsol against r²SCAN+rVV10": {"on_each_member's_sign": {"agree": 2, "disagree": 0}, "on_each_pair's_order": {"agree": 1, "disagree": 0}, "mean_difference": 0.11, "mean_absolute_difference_as_percent_of_the_mean_size": 14.7, "mean_absolute_difference_in_changes_between_members_as_percent_of_their_mean_size": 2.9}, "LDA against r²SCAN+rVV10": {"on_each_member's_sign": {"agree": 2, "disagree": 0}, "on_each_pair's_order": {"agree": 1, "disagree": 0}, "mean_difference": 0.13, "mean_absolute_difference_as_percent_of_the_mean_size": 17.3, "mean_absolute_difference_in_changes_between_members_as_percent_of_their_mean_size": 2.9}, "RPBE against r²SCAN+rVV10": {"on_each_member's_sign": {"agree": 2, "disagree": 0}, "on_each_pair's_order": {"agree": 1, "disagree": 0}, "mean_difference": 0.06, "mean_absolute_difference_as_percent_of_the_mean_size": 8.0, "mean_absolute_difference_in_changes_between_members_as_percent_of_their_mean_size": 5.9}, "TASK against r²SCAN+rVV10": {"on_each_member's_sign": {"agree": 2, "disagree": 0}, "on_each_pair's_order": {"agree": 1, "disagree": 0}, "mean_difference": -0.125, "mean_absolute_difference_as_percent_of_the_mean_size": 16.7, "mean_absolute_difference_in_changes_between_members_as_percent_of_their_mean_size": 10.3}}}, {"quantity": "the top electrode's effective screening length, in Å", "methods_and_checks": ["Each is a shorted, periodic stack at 0 K, relaxed in r²SCAN+rVV10 in VASP from one domain, with interfaces that the learned potential PET-MAD proposed. The other methods are single points on that structure. The electrodes are strained onto the film, by amounts and in cells that can differ between members. An alloy is one ordered arrangement. A stack with an electrode of pure Fe, Co or Ni has collinear spin, and any other has no spin, even if it's magnetic. A barrier is the distance from the Fermi level to the film's band edge, extrapolated to its outermost cations along the straight line of the electrostatic potential at its middle's atoms, whose slope is the field. In a polar (001) fluorite that line is fitted with a tail from each face, which falls to 31% a plane, so its field is the one that the middle would have without the faces' distortions. The effective screening length is ε₀ times the barrier's change on switching, over the displacement field's. A cubic electrode on a perovskite starts from one registry in both polarities, and otherwise each polarity has its own lowest interfaces. A change in their bonding can outweigh the imperfect screening, and reverse the sign. The barriers' changes on switching also miss our mark. Eight are a mean of 0.7 eV (130%) from measured ones, which is worse than guessing no change. SrRuO₃'s screening length on BaTiO₃ is 2.1 and 3.4 times two measured ones. An electrode twice as thick moved two stacks' changes by 0.05 eV (14 and 10%). Faces of nearly the same energy can have very different barriers, and the search can miss a lower one. Between HfO₂, Hf₀.₅Zr₀.₅O₂ and ZrO₂ on one electrode, beyond the usual shift between those films, 30% of the barriers differed by over 0.25 eV (14% of their mean), and the worst by 2.5 eV, which can reverse the change on switching. So such a difference may come from the face that was found, and not from the film or electrode."], "members": [{"member": "AlN", "note": "Its cell has 8 Å², with an electrode strained by up to 4%. The film is reconstructed at the face that the polarisation points towards, which can move a barrier by several tenths of an eV. It has doubts on spin.", "r²SCAN+rVV10": -0.013}, {"member": "Al₀.₆₇Sc₀.₃₃N", "note": "Its cell has 28 Å², with an electrode strained by up to 6%.", "r²SCAN+rVV10": -0.042}]}, {"quantity": "the field along the polarisation, in MV/cm", "methods_and_checks": ["Each is a shorted, periodic stack at 0 K, relaxed in r²SCAN+rVV10 in VASP from one domain, with interfaces that the learned potential PET-MAD proposed. The other methods are single points on that structure. The electrodes are strained onto the film, by amounts and in cells that can differ between members. An alloy is one ordered arrangement. A stack with an electrode of pure Fe, Co or Ni has collinear spin, and any other has no spin, even if it's magnetic. A barrier is the distance from the Fermi level to the film's band edge, extrapolated to its outermost cations along the straight line of the electrostatic potential at its middle's atoms, whose slope is the field. In a polar (001) fluorite that line is fitted with a tail from each face, which falls to 31% a plane, so its field is the one that the middle would have without the faces' distortions. A cubic electrode on a perovskite starts from one registry in both polarities, and otherwise each polarity has its own lowest interfaces. A change in their bonding can outweigh the imperfect screening, and reverse the sign. The barriers' changes on switching also miss our mark. Eight are a mean of 0.7 eV (130%) from measured ones, which is worse than guessing no change. SrRuO₃'s screening length on BaTiO₃ is 2.1 and 3.4 times two measured ones. An electrode twice as thick moved two stacks' changes by 0.05 eV (14 and 10%). Faces of nearly the same energy can have very different barriers, and the search can miss a lower one. Between HfO₂, Hf₀.₅Zr₀.₅O₂ and ZrO₂ on one electrode, beyond the usual shift between those films, 30% of the barriers differed by over 0.25 eV (14% of their mean), and the worst by 2.5 eV, which can reverse the change on switching. So such a difference may come from the face that was found, and not from the film or electrode."], "members": [{"member": "AlN", "note": "Its cell has 8 Å², with an electrode strained by up to 4%. The film is reconstructed at the face that the polarisation points towards, which can move a barrier by several tenths of an eV. It has doubts on spin.", "r²SCAN+rVV10": 1.83, "PBEsol": 1.39, "LDA": 1.31, "RPBE": 1.64, "TASK": 2.55}, {"member": "Al₀.₆₇Sc₀.₃₃N", "note": "Its cell has 28 Å², with an electrode strained by up to 6%.", "r²SCAN+rVV10": 4.86, "PBEsol": 4.34, "LDA": 4.24, "RPBE": 4.51, "TASK": 5.28}], "agreement": {"margin": 0.3, "all methods": {"on_each_member's_sign": {"agree": 2, "disagree": 0}, "on_each_pair's_order": {"agree": 1, "disagree": 0}}, "PBEsol against r²SCAN+rVV10": {"on_each_member's_sign": {"agree": 2, "disagree": 0}, "on_each_pair's_order": {"agree": 1, "disagree": 0}, "mean_difference": -0.48, "mean_absolute_difference_as_percent_of_the_mean_size": 14.3, "mean_absolute_difference_in_changes_between_members_as_percent_of_their_mean_size": 2.6}, "LDA against r²SCAN+rVV10": {"on_each_member's_sign": {"agree": 2, "disagree": 0}, "on_each_pair's_order": {"agree": 1, "disagree": 0}, "mean_difference": -0.57, "mean_absolute_difference_as_percent_of_the_mean_size": 17.0, "mean_absolute_difference_in_changes_between_members_as_percent_of_their_mean_size": 3.3}, "RPBE against r²SCAN+rVV10": {"on_each_member's_sign": {"agree": 2, "disagree": 0}, "on_each_pair's_order": {"agree": 1, "disagree": 0}, "mean_difference": -0.27, "mean_absolute_difference_as_percent_of_the_mean_size": 8.1, "mean_absolute_difference_in_changes_between_members_as_percent_of_their_mean_size": 5.3}, "TASK against r²SCAN+rVV10": {"on_each_member's_sign": {"agree": 2, "disagree": 0}, "on_each_pair's_order": {"agree": 1, "disagree": 0}, "mean_difference": 0.57, "mean_absolute_difference_as_percent_of_the_mean_size": 17.0, "mean_absolute_difference_in_changes_between_members_as_percent_of_their_mean_size": 9.9}}}]}